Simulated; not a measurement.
{"formula": "Li4CeCu3F12", "space_group": "Im-3", "property": "plasma frequency and Fermi velocity", "method": {"name": "r²SCAN+U (U = 1 eV on Ce)", "program": "The DFT code and BoltzTraP2 26.3.1", "known_error": "In our tests on 28 metals, its plasma frequencies missed the measured ones by 13% in the median and were mostly too high, most of all in the magnets Fe and FeSn, at 1.7 and 2.6 times the measured."}, "notes": ["BoltzTraP2 interpolated the bands from 159 irreducible k-points. The sums over the Fermi surface are at 300 K, without spin–orbit coupling. The plasma frequency is Drude's, unscreened. All electrons are taken to have one mean free path λ, which isn't calculated. Correlations that make electrons heavier are left out.", "These figures depend on the U, and this method can leave a real Mott insulator metallic.", "These are the figures of the magnetic order that is given, and can change much with that order.", "Where Ce's 4f states lie at the Fermi level, their correlation can make the real velocity and plasma frequency far lower.", "The remaining notes are on the crystal's structure and ground state.", "r²SCAN+U can choose the wrong magnetic order, or give one to a crystal that really has none."], "caution": "Some of these results are doubtful; see the notes after them.", "structure": {"cell": {"a": 7.413}, "sites": [["Li", "8c", 0.25, 0.25, 0.25], ["Ce", "2a", 0, 0, 0], ["Cu", "6b", 0, 0.5, 0.5], ["F", "24g", 0, 0.1732, 0.2987]], "relaxed_in": "r²SCAN+U (U = 1 eV on Ce)", "starting_structure": "a calculated one from the Alexandria database"}, "values": {"plasma_frequency_eV": 0.14, "rms_fermi_velocity_1e5_m_per_s": 0.08, "resistivity_times_mean_free_path_1e-16_ohm_m2": 214, "spin_polarisation_of_current_percent": -100}, "ground_state": {"method": "r²SCAN+U", "program": "dft", "energy_above_hull_meV_per_atom": 27, "magnetic_order": "ferromagnetic", "kind_of_order_is_decided_in_this_method": false}, "notes_on_the_results": {"notes": ["The mean plasma frequency is 0.00 eV for the majority spin and 0.14 eV for the minority spin, which add in squares. In these sums the two spins have 0.00 and 1.26 states per eV and atom. With one relaxation time, the current's spin polarisation is 100%, in favour of the minority spin.", "A plasma frequency under 0.2 eV may be mostly the k-mesh's noise.", "The remaining notes are on the crystal's structure and ground state.", "The magnetic order is undecided, since the lowest states are too close to rank with confidence.", "The ground state's Fermi level lies less than 0.1 eV above a gap of about 0.4 eV, with 1 electron between them for every 20 atoms, and less than 0.1 eV below a gap of about 1.6 eV, with 2 holes between them for every 20 atoms.", "The crystal comes out as a metal with its U, which suits insulators: a U favours moments, and an order of charges or orbitals that would open a gap can be missed."]}, "run_times": {"this_property": ["r²SCAN+U single point with band energies, 5 runs (20 atoms, 8×8×8 k-mesh, spin-polarised): from 37 s (bands at 61 k-points) to 99 s (bands at 320 k-points) on 16 vCPUs (Intel Xeon), summing to 5.5 min.", "BoltzTraP2, band interpolation and Boltzmann transport, 3 runs (20 atoms, 4 bands): from 3 s (35 irreducible k-points) to 3 s (159 irreducible k-points) on 4 vCPUs (AMD EPYC), summing to 9 s.", "Together these used 89 vCPU-minutes."]}}